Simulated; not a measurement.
{"formula": "Mg2Ag3Ga4", "space_group": "C2/m", "property": "electric field gradients and quadrupole couplings", "method": {"name": "r²SCAN", "program": "dft", "known_error": "In our tests on 74 crystals, 83 quadrupole couplings of various elements lay typically 10% from the measured ones, and within 25% four times in five, though small ones can be far off."}, "notes": ["The gradients are for atoms at rest. Vzz is the tensor's principal value of largest size. A coupling is the size of eQVzz/h, for the isotope's tabulated quadrupole moment Q (Stone, IAEA, INDC(NDS)-0833, 2021). A site's number counts its element's sites in the structure's order."], "caution": "Some of these results are doubtful; see the notes after them.", "structure": {"cell": {"a": 9.368, "b": 4.11, "c": 8.706, "beta": 110.61}, "sites": [["Mg", "4i", 0.3301, 0, 0.7775], ["Ag", "2a", 0, 0, 0], ["Ag", "4i", 0.3347, 0, 0.443], ["Ga", "4i", 0.0059, 0, 0.3362], ["Ga", "4i", 0.339, 0, 0.1171]], "relaxed_in": "r²SCAN", "starting_structure": "a calculated one from the Alexandria database"}, "values": {"sites": {"Mg": {"Vzz_1e21_V_per_m2": 0.16, "asymmetry": 0.57, "isotope": "25Mg", "quadrupole_coupling_size_MHz": 0.752, "highest_NQR_line_MHz": 0.213}, "Ag1": {"Vzz_1e21_V_per_m2": -2.46, "asymmetry": 0.02}, "Ag2": {"Vzz_1e21_V_per_m2": -1.51, "asymmetry": 0.24}, "Ga1": {"Vzz_1e21_V_per_m2": 1.56, "asymmetry": 0.17, "Vzz_axis": "along c (along its bonds to Ag and Ga)", "isotope": "69Ga", "quadrupole_coupling_size_MHz": 6.46, "highest_NQR_line_MHz": 3.24}, "Ga2": {"Vzz_1e21_V_per_m2": -2.66, "asymmetry": 0.06, "Vzz_axis": "at 34° to its shortest bond (to Ag)", "isotope": "69Ga", "quadrupole_coupling_size_MHz": 11.0, "highest_NQR_line_MHz": 5.5}}}, "ground_state": {"method": "r²SCAN", "program": "dft", "energy_above_hull_meV_per_atom": 68, "magnetic_order": "none"}, "notes_on_the_results": {"notes": ["By Löwdin's projections, Ga1's p orbital along the axis of Vzz holds 0.83 electrons, and the two across it 0.91 each on average; Ga2's p orbital along the axis of Vzz holds 1.04 electrons, and the two across it 0.77 each on average. These counts move charge from anions to cations, so they compare only between sites with like neighbours, and to about 0.03 electron. In our tests such counts followed large changes of a gradient, but not always those of about 10%.", "At Mg, Ag1 and Ag2, a coarser mesh of k-points may change the gradient by up to a quarter, or by 0.04 × 10²¹ V/m² where it is small."]}, "run_times": {"this_property": ["r²SCAN single point with electric field gradients, 2 runs (9 atoms): 23 s (1,512 k-points) and 30 s (2,560 k-points) on 16 vCPUs (AMD EPYC).", "r²SCAN single point (9 atoms, 576 k-points): 17 s on 16 vCPUs (AMD EPYC).", "Together these used 19 vCPU-minutes."]}}